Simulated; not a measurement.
{"material": "MoNi₄ on CdTe(001)", "family": "metallic compounds on III–V and II–VI semiconductors", "design": {"semiconductor": "CdTe", "face": "(001)", "contact": "MoNi4"}, "name": "MoNi₄ on CdTe(001)", "semiconductor": "CdTe", "semiconductor_face": "(001)", "contact": "MoNi4", "contact_structure": "relaxed from COD 1523776", "contact_space_group": "I4/m", "spin": "none, so any magnetic order is left out", "terminating_element": null, "segregated_element": null, "method": "Periodic cells of alternating semiconductor and contact, each with two interfaces and its own orientation of the contact, which takes the strain. The learned potential PET-MAD chose each cell's endings and arrangement. Our DFT code then relaxed all but the semiconductor's middle in r²SCAN (PAW, 480 eV). A barrier joins r²SCAN's Fermi level to the bulk's HSE06 band edges through the electrostatic potential in that middle, with spin–orbit coupling in the valence edge. It and the interface energy are means of the cell's two interfaces. The interface energy is against the bulk semiconductor and the strained contact, whose strain energy is the learned potential's, at the chemical potentials given, and against the pure element for any added atoms. A relaxation has settled once its forces are under 0.12 eV/Å and the next step promises under 0.03 eV, or once they are under 0.35 eV/Å and two steps have gained under 0.03 eV.", "check_against_measurements": {"summary": "This method failed its comparison with measurements on such contacts. Against 47 published barriers of cleanly laid contacts on III–V crystals, nearly all pure metals and two on an antimony-covered face, it was 0.30 eV off (root mean square), and 0.19 eV too low on average. The difference between two contacts on one crystal was 0.22 eV off, which is worse than the 0.17 eV of predicting none, though the difference between two semiconductors under one metal did beat that. These compounds, the ordered alloys and interface energies are unchecked. So these values are this method's, and aren't known to be a real contact's.", "properties": {}}, "notes": ["every interface is clean and at 0 K; the search lets the outer 3 to 4 Å of each crystal mix, which for a reactive metal can take up most or all of the contact, as that may be only 11 Å thick", "the search is short and can miss the lowest arrangement, and the barriers have no image lowering or band bending", "the k-mesh is shifted to leave out the zone's centre, so states at a band's very edge aren't sampled; a negative barrier means that the Fermi level lies in the band, and its size is rough", "VASP supplied the band edges' small steps from the k-mesh to the true extrema, and the spin–orbit shift", "the comparison with measurements above has no II–VI crystal; in a separate one, electron barriers on ZnS, ZnTe and CdTe were nearly 0.4 eV too low"], "caution": "Some of these results are doubtful; see the notes after them.", "electron_barrier_eV": 0.42, "hole_barrier_eV": 0.82, "hse06_band_gap_eV": 1.24, "interface_energy_J_per_m2": 1.01, "values_are": "means over the cells", "cells_without_a_result": 0, "barrier_standard_error_eV": 0.07, "barrier_standard_error_is": "from the 0.14 eV by which such a contact's cells usually scatter", "chemical_potentials_against_the_elements_eV": {"Cd": -0.57, "Te": -0.57, "Mo": -0.09, "Ni": -0.02}, "cells": [{"contact_face": "(211)", "contact_strains_percent": [4.5, -0.2], "area_angstrom2": 86.1, "formula": "Cd28Mo18Ni81Te33", "electron_barrier_eV": 0.44, "hole_barrier_eV": 0.81, "interface_energy_J_per_m2": 1.04, "k_mesh": [4, 4, 1], "largest_force_eV_per_angstrom": 0.037, "relaxation_settled": true, "thickest_mixed_layer_angstrom": 0.0, "contact_atoms": 99, "contact_atoms_over_3.6_angstrom_from_the_semiconductors": 61, "structure_from_the_learned_potential": {"lattice_angstrom": [[9.278, 0.0, 0.0], [0.0, 9.278, 0.0], [4.495, -3.557, 37.738]], "species": ["Ni", "Ni", "Ni", "Ni", "Ni", "Ni", "Ni", "Ni", "Ni", "Ni", "Ni", "Ni", "Mo", "Mo", "Mo", "Ni", "Ni", "Ni", "Ni", "Ni", "Ni", "Ni", "Ni", "Ni", "Ni", "Ni", "Ni", "Te", "Te", "Te", "Te", "Cd", "Cd", "Te", "Cd", "Cd", "Te", "Te", "Te", "Te", "Cd", "Cd", "Cd", "Cd", "Te", "Te", "Te", "Te", "Cd", "Cd", "Cd", "Cd", "Te", "Te", "Te", "Te", "Cd", "Cd", "Cd", "Cd", "Te", "Te", "Te", "Te", "Cd", "Cd", "Cd", "Cd", "Te", "Te", "Te", "Te", "Cd", "Cd", "Cd", "Cd", "Te", "Te", "Te", "Te", "Cd", "Cd", "Te", "Cd", "Cd", "Te", "Te", "Te", "Ni", "Ni", "Ni", "Ni", "Ni", "Ni", "Ni", "Ni", "Ni", "Mo", "Mo", "Mo", "Ni", "Ni", "Ni", "Ni", "Ni", "Ni", "Ni", "Ni", "Ni", "Ni", "Ni", "Ni", "Mo", "Mo", "Mo", "Ni", "Ni", "Ni", "Ni", "Ni", "Ni", "Ni", "Ni", "Ni", "Ni", "Ni", "Ni", "Mo", "Mo", "Mo", "Ni", "Ni", "Ni", "Ni", "Ni", "Ni", "Ni", "Ni", "Ni", "Ni", "Ni", "Ni", "Mo", "Mo", "Mo", "Ni", "Ni", "Ni", "Ni", "Ni", "Ni", "Ni", "Ni", "Ni", "Ni", "Ni", "Ni", "Mo", "Mo", "Mo"], "cartesian_positions_angstrom": [[7.023, 8.241, -15.856], [3.938, 2.071, -15.844], [0.85, 5.151, -15.835], [4.507, 7.793, -15.451], [1.426, 1.621, -15.413], [7.61, 4.709, -15.407], [8.207, 1.154, -15.081], [2.034, 7.327, -15.04], [5.114, 4.255, -15.021], [5.7, 0.733, -14.663], [8.784, 6.863, -14.653], [2.591, 3.782, -14.622], [3.173, 0.273, -14.252], [6.251, 6.453, -14.236], [0.057, 3.34, -14.228], [0.727, 9.098, -13.824], [6.88, 2.942, -13.79], [3.803, 6.044, -13.778], [7.455, 8.616, -13.475], [4.356, 2.431, -13.432], [1.25, 5.513, -13.41], [4.961, 8.251, -13.098], [7.997, 5.073, -12.96], [1.796, 1.989, -12.955], [8.647, 1.457, -12.749], [2.5, 7.717, -12.656], [5.541, 4.671, -12.645], [9.213, 7.29, -12.184], [3.026, 4.185, -12.116], [6.196, 1.071, -12.122], [2.532, 0.399, -11.179], [0.056, 3.334, -11.142], [4.56, 6.891, -11.032], [6.944, 4.96, -10.636], [0.422, 9.246, -9.229], [4.845, 4.482, -8.586], [0.069, 2.546, -8.289], [4.55, 7.142, -8.151], [0.014, 6.725, -8.266], [4.666, 1.863, -8.193], [6.988, 2.308, -6.584], [7.066, 6.991, -6.576], [2.384, 2.322, -6.56], [2.159, 6.967, -6.507], [6.959, 4.639, -4.92], [6.959, 9.278, -4.92], [2.32, 4.639, -4.92], [2.32, 9.278, -4.92], [0.0, 0.0, -3.28], [0.0, 4.639, -3.28], [4.639, 0.0, -3.28], [4.639, 4.639, -3.28], [0.0, 2.32, -1.64], [0.0, 6.959, -1.64], [4.639, 2.32, -1.64], [4.639, 6.959, -1.64], [2.32, 6.959, 0.0], [2.32, 2.32, 0.0], [6.959, 6.959, 0.0], [6.959, 2.32, 0.0], [2.32, 9.278, 1.64], [2.32, 4.639, 1.64], [6.959, 9.278, 1.64], [6.959, 4.639, 1.64], [4.639, 4.639, 3.28], [4.639, 0.0, 3.28], [9.278, 4.639, 3.28], [9.278, 0.0, 3.28], [4.639, 6.959, 4.92], [4.639, 2.32, 4.92], [9.278, 6.959, 4.92], [9.278, 2.32, 4.92], [6.938, 2.389, 6.526], [6.928, 6.901, 6.581], [2.333, 2.397, 6.558], [2.324, 6.931, 6.566], [2.546, 4.666, 8.193], [2.697, 0.027, 8.14], [6.69, 0.061, 8.226], [7.01, 4.59, 8.335], [0.074, 0.034, 8.373], [0.221, 4.322, 9.682], [4.76, 7.386, 10.847], [6.235, 4.157, 11.052], [6.273, 0.79, 11.251], [0.067, 1.222, 11.278], [0.138, 6.827, 11.538], [3.236, 3.709, 11.584], [0.773, 3.369, 12.169], [6.914, 6.453, 12.19], [3.842, 0.086, 12.236], [7.621, 2.678, 12.624], [4.417, 5.758, 12.642], [1.378, 8.892, 12.659], [4.949, 2.314, 12.926], [8.05, 8.563, 12.94], [1.838, 5.441, 12.956], [8.576, 4.911, 13.427], [2.441, 1.774, 13.45], [5.536, 8.047, 13.46], [6.167, 4.447, 13.759], [3.047, 7.562, 13.801], [9.246, 1.385, 13.866], [6.677, 0.948, 14.182], [3.599, 4.046, 14.213], [0.509, 7.141, 14.222], [7.296, 6.703, 14.613], [1.101, 3.596, 14.615], [4.204, 0.511, 14.621], [4.808, 6.221, 15.005], [7.873, 3.11, 15.025], [1.692, 0.005, 15.046], [5.356, 2.688, 15.4], [2.27, 5.784, 15.409], [8.437, 8.87, 15.419], [2.83, 2.218, 15.825], [5.932, 8.416, 15.86], [9.022, 5.312, 15.818], [0.332, 1.773, 16.229], [3.43, 7.954, 16.219], [6.518, 4.865, 16.197], [7.085, 1.308, 16.642], [0.898, 7.483, 16.641], [3.999, 4.404, 16.625], [4.589, 0.866, 17.033], [7.679, 7.044, 17.03], [1.497, 3.956, 17.025], [8.255, 3.497, 17.453], [2.071, 0.399, 17.464], [5.165, 6.584, 17.456], [5.736, 3.055, 17.847], [8.826, 9.235, 17.855], [2.642, 6.141, 17.85], [3.223, 2.597, 18.251], [6.318, 8.781, 18.274], [0.127, 5.685, 18.255], [0.72, 2.135, 18.666], [3.812, 8.32, 18.663], [6.899, 5.225, 18.658], [7.484, 1.681, 19.063], [1.296, 7.866, 19.059], [4.387, 4.769, 19.055], [1.869, 4.322, 19.459], [4.968, 1.236, 19.464], [8.056, 7.417, 19.464], [8.626, 3.863, 19.884], [2.45, 0.782, 19.895], [5.535, 6.958, 19.896], [6.119, 3.419, 20.273], [9.216, 0.332, 20.276], [3.024, 6.512, 20.265], [3.611, 2.949, 20.698], [6.706, 9.14, 20.712], [0.513, 6.048, 20.698], [1.104, 2.51, 21.103], [4.198, 8.704, 21.094], [7.282, 5.607, 21.094], [4.758, 5.133, 21.496], [7.851, 2.041, 21.505], [1.67, 8.25, 21.494]]}, "structure_relaxed_in_r2scan": {"lattice_angstrom": [[9.278, 0.0, 0.0], [0.0, 9.278, 0.0], [4.504, -3.556, 37.746]], "species": ["Ni", "Ni", "Ni", "Ni", "Ni", "Ni", "Ni", "Ni", "Ni", "Ni", "Ni", "Ni", "Mo", "Mo", "Mo", "Ni", "Ni", "Ni", "Ni", "Ni", "Ni", "Ni", "Ni", "Ni", "Ni", "Ni", "Ni", "Te", "Te", "Te", "Te", "Cd", "Cd", "Te", "Cd", "Cd", "Te", "Te", "Te", "Te", "Cd", "Cd", "Cd", "Cd", "Te", "Te", "Te", "Te", "Cd", "Cd", "Cd", "Cd", "Te", "Te", "Te", "Te", "Cd", "Cd", "Cd", "Cd", "Te", "Te", "Te", "Te", "Cd", "Cd", "Cd", "Cd", "Te", "Te", "Te", "Te", "Cd", "Cd", "Cd", "Cd", "Te", "Te", "Te", "Te", "Cd", "Cd", "Te", "Cd", "Cd", "Te", "Te", "Te", "Ni", "Ni", "Ni", "Ni", "Ni", "Ni", "Ni", "Ni", "Ni", "Mo", "Mo", "Mo", "Ni", "Ni", "Ni", "Ni", "Ni", "Ni", "Ni", "Ni", "Ni", "Ni", "Ni", "Ni", "Mo", "Mo", "Mo", "Ni", "Ni", "Ni", "Ni", "Ni", "Ni", "Ni", "Ni", "Ni", "Ni", "Ni", "Ni", "Mo", "Mo", "Mo", "Ni", "Ni", "Ni", "Ni", "Ni", "Ni", "Ni", "Ni", "Ni", "Ni", "Ni", "Ni", "Mo", "Mo", "Mo", "Ni", "Ni", "Ni", "Ni", "Ni", "Ni", "Ni", "Ni", "Ni", "Ni", "Ni", "Ni", "Mo", "Mo", "Mo"], "cartesian_positions_angstrom": [[7.029, 8.252, -15.861], [3.948, 2.083, -15.851], [0.862, 5.159, -15.848], [4.508, 7.779, -15.471], [1.42, 1.609, -15.414], [7.618, 4.691, -15.42], [8.202, 1.164, -15.085], [2.038, 7.34, -15.052], [5.117, 4.255, -15.028], [5.71, 0.741, -14.666], [8.787, 6.858, -14.663], [2.587, 3.783, -14.634], [3.18, 0.28, -14.264], [6.259, 6.458, -14.252], [0.064, 3.346, -14.229], [0.741, 9.081, -13.84], [6.891, 2.943, -13.798], [3.817, 6.042, -13.788], [7.47, 8.63, -13.486], [4.367, 2.444, -13.443], [1.27, 5.527, -13.428], [4.975, 8.236, -13.123], [7.991, 5.062, -12.969], [1.787, 1.966, -12.963], [8.648, 1.458, -12.758], [2.507, 7.732, -12.66], [5.544, 4.679, -12.644], [9.213, 7.258, -12.21], [3.02, 4.171, -12.146], [6.187, 1.065, -12.139], [2.493, 0.402, -11.154], [0.023, 3.312, -11.143], [4.575, 6.895, -11.048], [6.94, 5.029, -10.635], [0.427, 9.269, -9.205], [4.861, 4.461, -8.633], [0.035, 2.564, -8.246], [4.55, 7.134, -8.149], [0.014, 6.731, -8.268], [4.649, 1.841, -8.193], [6.946, 2.308, -6.582], [7.062, 6.988, -6.584], [2.382, 2.323, -6.57], [2.161, 6.968, -6.516], [6.959, 4.639, -4.92], [6.959, 9.278, -4.92], [2.32, 4.639, -4.92], [2.32, 9.278, -4.92], [0.0, 0.0, -3.28], [0.0, 4.639, -3.28], [4.639, 0.0, -3.28], [4.639, 4.639, -3.28], [0.0, 2.32, -1.64], [0.0, 6.959, -1.64], [4.639, 2.32, -1.64], [4.639, 6.959, -1.64], [2.32, 6.959, 0.0], [2.32, 2.32, 0.0], [6.959, 6.959, 0.0], [6.959, 2.32, 0.0], [2.32, 9.278, 1.64], [2.32, 4.639, 1.64], [6.959, 9.278, 1.64], [6.959, 4.639, 1.64], [4.639, 4.639, 3.28], [4.639, 0.0, 3.28], [9.278, 4.639, 3.28], [9.278, 0.0, 3.28], [4.639, 6.959, 4.92], [4.639, 2.32, 4.92], [9.278, 6.959, 4.92], [9.278, 2.32, 4.92], [6.941, 2.376, 6.54], [6.93, 6.902, 6.59], [2.328, 2.387, 6.57], [2.32, 6.949, 6.577], [2.565, 4.665, 8.178], [2.694, 0.031, 8.155], [6.666, 0.053, 8.209], [7.005, 4.586, 8.333], [0.059, 0.024, 8.434], [0.238, 4.286, 9.692], [4.822, 7.366, 10.853], [6.27, 4.155, 11.079], [6.233, 0.787, 11.243], [0.039, 1.187, 11.329], [0.125, 6.833, 11.575], [3.236, 3.726, 11.628], [0.763, 3.352, 12.155], [6.907, 6.457, 12.206], [3.839, 0.048, 12.243], [7.61, 2.639, 12.63], [4.382, 5.788, 12.658], [1.38, 8.886, 12.681], [4.947, 2.305, 12.932], [8.051, 8.574, 12.94], [1.808, 5.412, 12.965], [8.56, 4.876, 13.418], [2.437, 1.753, 13.436], [5.524, 8.06, 13.472], [6.152, 4.447, 13.759], [3.028, 7.559, 13.814], [9.264, 1.407, 13.89], [6.683, 0.933, 14.201], [3.6, 4.034, 14.215], [0.491, 7.112, 14.217], [7.292, 6.711, 14.609], [1.106, 3.61, 14.614], [4.205, 0.525, 14.627], [4.812, 6.221, 15.009], [7.869, 3.108, 15.031], [1.688, 0.011, 15.062], [5.349, 2.68, 15.416], [2.27, 5.783, 15.422], [8.441, 8.871, 15.433], [2.821, 2.218, 15.811], [5.935, 8.416, 15.863], [9.018, 5.307, 15.811], [0.325, 1.764, 16.246], [3.439, 7.945, 16.216], [6.521, 4.854, 16.2], [7.085, 1.316, 16.639], [0.898, 7.484, 16.635], [3.998, 4.411, 16.62], [4.579, 0.863, 17.045], [7.676, 7.038, 17.041], [1.485, 3.947, 17.035], [8.25, 3.504, 17.458], [2.065, 0.4, 17.47], [5.16, 6.585, 17.461], [5.735, 3.057, 17.843], [8.825, 9.228, 17.854], [2.645, 6.138, 17.846], [3.222, 2.586, 18.248], [6.318, 8.773, 18.274], [0.131, 5.677, 18.255], [0.72, 2.146, 18.671], [3.807, 8.329, 18.665], [6.898, 5.233, 18.663], [7.486, 1.676, 19.066], [1.295, 7.861, 19.058], [4.383, 4.764, 19.054], [1.871, 4.322, 19.465], [4.976, 1.237, 19.467], [8.056, 7.413, 19.469], [8.636, 3.874, 19.875], [2.462, 0.793, 19.884], [5.543, 6.967, 19.885], [6.129, 3.407, 20.272], [9.225, 0.322, 20.276], [3.03, 6.499, 20.267], [3.625, 2.963, 20.702], [6.717, 9.152, 20.718], [0.521, 6.061, 20.703], [1.114, 2.502, 21.104], [4.212, 8.705, 21.102], [7.285, 5.612, 21.101], [4.775, 5.141, 21.48], [7.872, 2.052, 21.498], [1.69, 8.26, 21.476]]}}, {"contact_face": "(110)", "contact_strains_percent": [0.2, -5.0], "area_angstrom2": 107.6, "formula": "Cd35Mo24Ni104Te41", "electron_barrier_eV": 0.47, "hole_barrier_eV": 0.78, "interface_energy_J_per_m2": 0.97, "rough_electron_barriers_at_the_semiconductors_upper_and_lower_faces_from_the_field_in_its_middle_eV": [0.63, 0.3], "depth_of_the_deepest_atom_whose_bonding_differs_from_the_bulks_angstrom": 3.4, "k_mesh": [4, 2, 1], "largest_force_eV_per_angstrom": 0.074, "relaxation_settled": true, "thickest_mixed_layer_angstrom": 0.0, "contact_atoms": 128, "contact_atoms_over_3.6_angstrom_from_the_semiconductors": 80, "structure_from_the_learned_potential": {"lattice_angstrom": [[4.639, 4.639, 0.0], [-13.917, 9.278, 0.0], [-0.4, 3.595, 37.274]], "species": ["Ni", "Ni", "Ni", "Ni", "Ni", "Ni", "Ni", "Ni", "Ni", "Ni", "Ni", "Ni", "Ni", "Ni", "Ni", "Ni", "Mo", "Mo", "Mo", "Mo", "Mo", "Mo", "Mo", "Mo", "Ni", "Ni", "Ni", "Ni", "Ni", "Ni", "Ni", "Ni", "Ni", "Ni", "Ni", "Ni", "Ni", "Ni", "Ni", "Ni", "Te", "Te", "Te", "Te", "Te", "Te", "Cd", "Cd", "Cd", "Cd", "Cd", "Te", "Te", "Te", "Te", "Te", "Cd", "Cd", "Cd", "Cd", "Cd", "Te", "Te", "Te", "Te", "Te", "Cd", "Cd", "Cd", "Cd", "Cd", "Te", "Te", "Te", "Te", "Te", "Cd", "Cd", "Cd", "Cd", "Cd", "Te", "Te", "Te", "Te", "Te", "Cd", "Cd", "Cd", "Cd", "Cd", "Te", "Te", "Te", "Te", "Te", "Cd", "Cd", "Cd", "Cd", "Cd", "Te", "Te", "Te", "Te", "Te", "Cd", "Cd", "Cd", "Cd", "Cd", "Te", "Te", "Te", "Te", "Te", "Ni", "Ni", "Ni", "Ni", "Ni", "Ni", "Ni", "Ni", "Ni", "Ni", "Ni", "Ni", "Ni", "Ni", "Ni", "Ni", "Ni", "Ni", "Ni", "Ni", "Ni", "Ni", "Ni", "Ni", "Mo", "Mo", "Mo", "Mo", "Mo", "Mo", "Mo", "Mo", "Ni", "Ni", "Ni", "Ni", "Ni", "Ni", "Ni", "Ni", "Ni", "Ni", "Ni", "Ni", "Ni", "Ni", "Ni", "Ni", "Ni", "Ni", "Ni", "Ni", "Ni", "Ni", "Ni", "Ni", "Ni", "Ni", "Ni", "Ni", "Ni", "Ni", "Ni", "Ni", "Mo", "Mo", "Mo", "Mo", "Mo", "Mo", "Mo", "Mo", "Ni", "Ni", "Ni", "Ni", "Ni", "Ni", "Ni", "Ni", "Ni", "Ni", "Ni", "Ni", "Ni", "Ni", "Ni", "Ni"], "cartesian_positions_angstrom": [[-5.702, 9.2, -16.003], [-6.29, 5.722, -15.988], [0.727, 1.128, -16.009], [-2.234, 6.857, -15.958], [-9.161, 11.557, -15.995], [1.26, 4.589, -15.974], [-9.78, 8.056, -15.973], [-2.829, 3.378, -15.942], [-7.477, 7.697, -15.186], [-3.404, 8.851, -15.181], [-4.004, 5.34, -15.142], [3.595, 4.268, -15.173], [-10.912, 10.067, -15.183], [-0.494, 3.05, -15.14], [-6.872, 11.154, -15.161], [0.052, 6.499, -15.088], [-5.198, 7.34, -14.411], [-12.651, 8.523, -14.433], [1.828, 2.782, -14.398], [-8.673, 9.673, -14.374], [-5.773, 3.85, -14.349], [-9.232, 6.183, -14.352], [-1.73, 4.957, -14.318], [-2.277, 1.546, -14.314], [-2.986, 6.966, -13.578], [0.083, 1.211, -13.58], [-6.359, 9.338, -13.544], [-6.947, 5.835, -13.51], [-9.84, 11.772, -13.525], [-10.436, 8.105, -13.47], [0.581, 4.7, -13.436], [-3.518, 3.448, -13.418], [-8.114, 7.791, -12.723], [-4.066, 8.989, -12.704], [-0.793, 6.632, -12.689], [-7.577, 11.218, -12.701], [-11.514, 10.196, -12.701], [-4.674, 5.489, -12.574], [-1.179, 2.989, -12.553], [2.991, 4.59, -12.448], [1.293, 2.959, -11.628], [-5.849, 7.585, -11.623], [-8.502, 13.244, -11.635], [-9.281, 9.694, -11.588], [-1.864, 8.634, -11.549], [-2.363, 4.963, -11.513], [-5.245, 10.949, -11.342], [1.27, 6.336, -11.265], [-0.923, 1.18, -10.104], [-4.548, 4.816, -9.246], [-9.33, 9.359, -8.486], [0.125, 6.822, -8.442], [-9.322, 6.69, -8.343], [-4.546, 7.325, -8.198], [-9.338, 11.983, -8.087], [-0.061, 2.773, -8.073], [-6.975, 11.592, -6.536], [-2.239, 6.918, -6.596], [-6.818, 6.922, -6.568], [2.221, 2.309, -6.514], [-2.351, 2.298, -6.549], [-11.598, 9.278, -4.92], [-2.32, 9.278, -4.92], [-6.959, 9.278, -4.92], [2.32, 4.639, -4.92], [-2.32, 4.639, -4.92], [-4.639, 9.278, -3.28], [0.0, 4.639, -3.28], [-4.639, 4.639, -3.28], [-9.278, 9.278, -3.28], [0.0, 0.0, -3.28], [-9.278, 6.959, -1.64], [0.0, 6.959, -1.64], [-4.639, 6.959, -1.64], [-9.278, 11.598, -1.64], [0.0, 2.32, -1.64], [-2.32, 6.959, 0.0], [2.32, 2.32, 0.0], [-2.32, 2.32, 0.0], [-6.959, 6.959, 0.0], [-6.959, 11.598, 0.0], [-2.32, 9.278, 1.64], [2.32, 4.639, 1.64], [-2.32, 4.639, 1.64], [-6.959, 9.278, 1.64], [-11.598, 9.278, 1.64], [0.0, 4.639, 3.28], [-9.278, 9.278, 3.28], [0.0, 0.0, 3.28], [-4.639, 4.639, 3.28], [-4.639, 9.278, 3.28], [0.0, 6.959, 4.92], [-9.278, 11.598, 4.92], [0.0, 2.32, 4.92], [-4.639, 6.959, 4.92], [-9.278, 6.959, 4.92], [2.325, 2.473, 6.621], [-6.992, 7.015, 6.543], [-6.962, 11.601, 6.551], [-2.268, 2.126, 6.604], [-2.325, 6.87, 6.495], [-2.062, 4.57, 8.082], [-6.589, 9.294, 8.141], [-2.734, 9.216, 8.2], [2.001, 4.607, 8.399], [-11.717, 9.364, 8.241], [-4.699, 4.531, 8.426], [-9.123, 9.46, 9.189], [3.023, 4.161, 11.016], [-3.86, 8.887, 11.048], [-11.552, 10.11, 11.115], [-0.51, 6.587, 11.291], [-7.481, 11.312, 11.318], [-8.079, 7.591, 11.352], [-1.099, 3.0, 11.333], [-4.539, 5.527, 11.338], [-9.164, 9.687, 12.246], [-2.236, 5.062, 12.293], [-5.746, 7.444, 12.324], [-5.208, 10.784, 12.332], [1.76, 6.194, 12.322], [-1.578, 8.565, 12.358], [1.17, 2.752, 12.378], [-8.65, 13.194, 12.398], [-10.437, 11.642, 13.077], [-3.422, 7.095, 13.119], [-10.976, 8.234, 13.133], [-0.589, 1.187, 13.129], [-7.526, 5.807, 13.164], [0.015, 4.729, 13.155], [-6.943, 9.341, 13.184], [-3.992, 3.58, 13.183], [2.307, 4.335, 13.898], [-12.2, 10.16, 13.927], [-4.658, 8.985, 13.958], [-8.133, 11.318, 13.943], [-8.718, 7.817, 13.944], [-1.155, 6.702, 13.962], [-1.735, 3.201, 13.955], [-5.216, 5.555, 13.976], [-9.909, 9.811, 14.737], [-9.347, 13.274, 14.77], [1.132, 6.329, 14.77], [0.529, 2.846, 14.772], [-2.924, 5.196, 14.782], [-5.854, 10.96, 14.784], [-2.361, 8.65, 14.797], [-6.437, 7.488, 14.798], [-11.688, 8.304, 15.589], [-11.11, 11.764, 15.585], [-4.144, 7.143, 15.613], [-8.215, 5.97, 15.615], [-4.707, 3.675, 15.61], [-1.243, 1.339, 15.6], [-7.64, 9.462, 15.616], [-0.652, 4.841, 15.61], [1.649, 4.467, 16.392], [-2.403, 3.325, 16.4], [-1.832, 6.799, 16.427], [-5.905, 5.625, 16.431], [-5.334, 9.099, 16.424], [-9.385, 7.946, 16.399], [-8.807, 11.428, 16.407], [1.05, 0.982, 16.407], [0.451, 6.455, 17.201], [-3.62, 5.284, 17.214], [-3.057, 8.75, 17.232], [-7.117, 7.592, 17.223], [-6.532, 11.078, 17.21], [-10.586, 9.911, 17.196], [3.908, 4.118, 17.213], [-0.135, 2.973, 17.205], [-1.89, 1.466, 17.998], [-1.313, 4.944, 18.021], [-5.385, 3.768, 18.034], [-4.816, 7.231, 18.035], [-8.872, 6.077, 18.016], [-8.291, 9.566, 18.022], [-12.349, 8.404, 18.013], [2.159, 2.601, 17.995], [-3.091, 3.435, 18.847], [-2.528, 6.892, 18.873], [-6.598, 5.721, 18.875], [-6.01, 9.203, 18.853], [-10.064, 8.051, 18.838], [-9.49, 11.535, 18.854], [0.378, 1.104, 18.842], [0.978, 4.594, 18.822], [-0.229, 6.561, 19.685], [-4.313, 5.38, 19.709], [-3.738, 8.843, 19.712], [-7.79, 7.701, 19.694], [-7.206, 11.183, 19.681], [-11.264, 10.021, 19.679], [3.243, 4.244, 19.684], [-0.798, 3.102, 19.676], [2.089, 6.233, 20.466], [-1.991, 5.05, 20.517], [-1.434, 8.496, 20.532], [-5.498, 7.329, 20.521], [-4.9, 10.82, 20.482], [-8.97, 9.677, 20.506], [-8.385, 13.153, 20.498], [1.5, 2.725, 20.458]]}, "structure_relaxed_in_r2scan": {"lattice_angstrom": [[4.639, 4.639, 0.0], [-13.917, 9.278, 0.0], [-0.366, 3.587, 37.318]], "species": ["Ni", "Ni", "Ni", "Ni", "Ni", "Ni", "Ni", "Ni", "Ni", "Ni", "Ni", "Ni", "Ni", "Ni", "Ni", "Ni", "Mo", "Mo", "Mo", "Mo", "Mo", "Mo", "Mo", "Mo", "Ni", "Ni", "Ni", "Ni", "Ni", "Ni", "Ni", "Ni", "Ni", "Ni", "Ni", "Ni", "Ni", "Ni", "Ni", "Ni", "Te", "Te", "Te", "Te", "Te", "Te", "Cd", "Cd", "Cd", "Cd", "Cd", "Te", "Te", "Te", "Te", "Te", "Cd", "Cd", "Cd", "Cd", "Cd", "Te", "Te", "Te", "Te", "Te", "Cd", "Cd", "Cd", "Cd", "Cd", "Te", "Te", "Te", "Te", "Te", "Cd", "Cd", "Cd", "Cd", "Cd", "Te", "Te", "Te", "Te", "Te", "Cd", "Cd", "Cd", "Cd", "Cd", "Te", "Te", "Te", "Te", "Te", "Cd", "Cd", "Cd", "Cd", "Cd", "Te", "Te", "Te", "Te", "Te", "Cd", "Cd", "Cd", "Cd", "Cd", "Te", "Te", "Te", "Te", "Te", "Ni", "Ni", "Ni", "Ni", "Ni", "Ni", "Ni", "Ni", "Ni", "Ni", "Ni", "Ni", "Ni", "Ni", "Ni", "Ni", "Ni", "Ni", "Ni", "Ni", "Ni", "Ni", "Ni", "Ni", "Mo", "Mo", "Mo", "Mo", "Mo", "Mo", "Mo", "Mo", "Ni", "Ni", "Ni", "Ni", "Ni", "Ni", "Ni", "Ni", "Ni", "Ni", "Ni", "Ni", "Ni", "Ni", "Ni", "Ni", "Ni", "Ni", "Ni", "Ni", "Ni", "Ni", "Ni", "Ni", "Ni", "Ni", "Ni", "Ni", "Ni", "Ni", "Ni", "Ni", "Mo", "Mo", "Mo", "Mo", "Mo", "Mo", "Mo", "Mo", "Ni", "Ni", "Ni", "Ni", "Ni", "Ni", "Ni", "Ni", "Ni", "Ni", "Ni", "Ni", "Ni", "Ni", "Ni", "Ni"], "cartesian_positions_angstrom": [[-5.695, 9.198, -15.995], [-6.284, 5.719, -15.991], [0.733, 1.12, -16.016], [-2.223, 6.861, -15.968], [-9.153, 11.556, -16.006], [1.261, 4.59, -15.972], [-9.776, 8.044, -15.979], [-2.822, 3.362, -15.949], [-7.47, 7.683, -15.167], [-3.396, 8.86, -15.161], [-3.992, 5.325, -15.134], [3.597, 4.268, -15.147], [-10.907, 10.052, -15.163], [-0.487, 3.039, -15.122], [-6.873, 11.157, -15.138], [0.046, 6.502, -15.065], [-5.183, 7.329, -14.444], [-12.65, 8.522, -14.461], [1.833, 2.772, -14.431], [-8.661, 9.67, -14.427], [-5.759, 3.863, -14.386], [-9.232, 6.184, -14.356], [-1.719, 4.96, -14.363], [-2.278, 1.542, -14.327], [-2.985, 6.962, -13.586], [0.084, 1.202, -13.573], [-6.365, 9.332, -13.534], [-6.952, 5.838, -13.462], [-9.843, 11.763, -13.522], [-10.442, 8.115, -13.458], [0.58, 4.693, -13.429], [-3.514, 3.457, -13.418], [-8.116, 7.796, -12.718], [-4.07, 8.971, -12.698], [-0.784, 6.642, -12.683], [-7.567, 11.196, -12.674], [-11.53, 10.21, -12.689], [-4.653, 5.496, -12.558], [-1.17, 2.984, -12.555], [2.994, 4.601, -12.438], [1.304, 2.974, -11.642], [-5.848, 7.579, -11.645], [-8.497, 13.234, -11.662], [-9.307, 9.676, -11.628], [-1.869, 8.659, -11.576], [-2.352, 4.955, -11.549], [-5.218, 10.939, -11.353], [1.293, 6.352, -11.295], [-0.914, 1.176, -10.109], [-4.537, 4.824, -9.252], [-9.338, 9.363, -8.574], [0.119, 6.83, -8.44], [-9.328, 6.685, -8.347], [-4.557, 7.327, -8.186], [-9.335, 11.989, -8.098], [-0.052, 2.762, -8.064], [-6.982, 11.593, -6.547], [-2.252, 6.928, -6.594], [-6.839, 6.925, -6.573], [2.243, 2.304, -6.524], [-2.35, 2.301, -6.555], [-11.598, 9.278, -4.92], [-2.32, 9.278, -4.92], [-6.959, 9.278, -4.92], [2.32, 4.639, -4.92], [-2.32, 4.639, -4.92], [-4.639, 9.278, -3.28], [0.0, 4.639, -3.28], [-4.639, 4.639, -3.28], [-9.278, 9.278, -3.28], [0.0, 0.0, -3.28], [-9.278, 6.959, -1.64], [0.0, 6.959, -1.64], [-4.639, 6.959, -1.64], [-9.278, 11.598, -1.64], [0.0, 2.32, -1.64], [-2.32, 6.959, 0.0], [2.32, 2.32, 0.0], [-2.32, 2.32, 0.0], [-6.959, 6.959, 0.0], [-6.959, 11.598, 0.0], [-2.32, 9.278, 1.64], [2.32, 4.639, 1.64], [-2.32, 4.639, 1.64], [-6.959, 9.278, 1.64], [-11.598, 9.278, 1.64], [0.0, 4.639, 3.28], [-9.278, 9.278, 3.28], [0.0, 0.0, 3.28], [-4.639, 4.639, 3.28], [-4.639, 9.278, 3.28], [0.0, 6.959, 4.92], [-9.278, 11.598, 4.92], [0.0, 2.32, 4.92], [-4.639, 6.959, 4.92], [-9.278, 6.959, 4.92], [2.325, 2.458, 6.619], [-6.994, 7.01, 6.557], [-6.96, 11.582, 6.556], [-2.272, 2.155, 6.62], [-2.33, 6.867, 6.506], [-2.065, 4.574, 8.098], [-6.606, 9.289, 8.147], [-2.747, 9.212, 8.189], [2.001, 4.603, 8.382], [-11.721, 9.358, 8.229], [-4.708, 4.525, 8.452], [-9.137, 9.48, 9.214], [3.011, 4.197, 11.001], [-3.869, 8.881, 11.027], [-11.572, 10.068, 11.108], [-0.518, 6.591, 11.3], [-7.492, 11.327, 11.306], [-8.113, 7.591, 11.346], [-1.131, 3.02, 11.337], [-4.563, 5.546, 11.335], [-9.18, 9.702, 12.226], [-2.253, 5.079, 12.278], [-5.764, 7.464, 12.301], [-5.228, 10.775, 12.318], [1.751, 6.2, 12.317], [-1.595, 8.577, 12.335], [1.155, 2.757, 12.36], [-8.676, 13.192, 12.384], [-10.46, 11.653, 13.061], [-3.438, 7.109, 13.135], [-10.989, 8.235, 13.139], [-0.594, 1.194, 13.134], [-7.54, 5.805, 13.164], [0.011, 4.736, 13.18], [-6.958, 9.342, 13.206], [-3.999, 3.59, 13.186], [2.306, 4.344, 13.873], [-12.202, 10.173, 13.892], [-4.668, 8.991, 13.956], [-8.15, 11.326, 13.92], [-8.734, 7.811, 13.924], [-1.166, 6.706, 13.946], [-1.742, 3.207, 13.948], [-5.226, 5.565, 13.958], [-9.912, 9.812, 14.746], [-9.352, 13.289, 14.773], [1.125, 6.335, 14.78], [0.527, 2.849, 14.786], [-2.927, 5.203, 14.791], [-5.865, 10.956, 14.79], [-2.365, 8.654, 14.793], [-6.442, 7.491, 14.796], [-11.685, 8.309, 15.577], [-11.097, 11.77, 15.566], [-4.14, 7.148, 15.614], [-8.216, 5.973, 15.617], [-4.703, 3.678, 15.605], [-1.242, 1.34, 15.605], [-7.642, 9.459, 15.629], [-0.648, 4.839, 15.622], [1.653, 4.466, 16.393], [-2.406, 3.327, 16.402], [-1.83, 6.8, 16.428], [-5.91, 5.625, 16.426], [-5.336, 9.098, 16.422], [-9.388, 7.945, 16.395], [-8.805, 11.43, 16.401], [1.056, 0.983, 16.396], [0.461, 6.457, 17.224], [-3.611, 5.284, 17.23], [-3.044, 8.753, 17.242], [-7.108, 7.588, 17.24], [-6.519, 11.079, 17.227], [-10.568, 9.914, 17.209], [3.923, 4.117, 17.225], [-0.127, 2.968, 17.223], [-1.876, 1.459, 18.021], [-1.299, 4.938, 18.045], [-5.37, 3.766, 18.049], [-4.798, 7.228, 18.05], [-8.855, 6.073, 18.036], [-8.273, 9.562, 18.043], [-12.328, 8.401, 18.026], [2.177, 2.598, 18.009], [-3.072, 3.428, 18.867], [-2.507, 6.887, 18.889], [-6.575, 5.718, 18.888], [-5.985, 9.202, 18.874], [-10.044, 8.048, 18.861], [-9.465, 11.529, 18.868], [0.403, 1.098, 18.851], [1.0, 4.59, 18.845], [-0.204, 6.555, 19.709], [-4.284, 5.37, 19.724], [-3.706, 8.835, 19.727], [-7.76, 7.7, 19.71], [-7.175, 11.176, 19.699], [-11.233, 10.015, 19.697], [3.274, 4.235, 19.699], [-0.774, 3.093, 19.692], [2.12, 6.222, 20.487], [-1.962, 5.034, 20.54], [-1.403, 8.488, 20.548], [-5.467, 7.321, 20.531], [-4.863, 10.814, 20.505], [-8.94, 9.668, 20.524], [-8.352, 13.144, 20.512], [1.525, 2.715, 20.473]]}}, {"contact_face": "(121)", "contact_strains_percent": [4.5, -0.2], "area_angstrom2": 86.1, "formula": "Cd28Mo21Ni84Te33", "electron_barrier_eV": 0.37, "hole_barrier_eV": 0.87, "interface_energy_J_per_m2": 1.18, "rough_electron_barriers_at_the_semiconductors_upper_and_lower_faces_from_the_field_in_its_middle_eV": [0.3, 0.43], "depth_of_the_deepest_atom_whose_bonding_differs_from_the_bulks_angstrom": 3.4, "k_mesh": [4, 4, 1], "largest_force_eV_per_angstrom": 0.048, "relaxation_settled": true, "thickest_mixed_layer_angstrom": 0.0, "contact_atoms": 105, "contact_atoms_over_3.6_angstrom_from_the_semiconductors": 75, "structure_from_the_learned_potential": {"lattice_angstrom": [[9.278, 0.0, 0.0], [0.0, 9.278, 0.0], [0.825, -1.127, 38.938]], "species": ["Ni", "Mo", "Ni", "Ni", "Ni", "Ni", "Mo", "Ni", "Mo", "Ni", "Ni", "Ni", "Ni", "Ni", "Ni", "Ni", "Ni", "Mo", "Ni", "Mo", "Ni", "Ni", "Ni", "Mo", "Ni", "Ni", "Ni", "Ni", "Ni", "Ni", "Te", "Te", "Te", "Te", "Cd", "Cd", "Cd", "Cd", "Te", "Te", "Te", "Te", "Cd", "Cd", "Cd", "Cd", "Te", "Te", "Te", "Te", "Cd", "Cd", "Cd", "Cd", "Te", "Te", "Te", "Te", "Cd", "Cd", "Cd", "Cd", "Te", "Te", "Te", "Te", "Cd", "Cd", "Cd", "Cd", "Te", "Te", "Te", "Te", "Cd", "Cd", "Cd", "Cd", "Te", "Te", "Te", "Te", "Cd", "Cd", "Cd", "Cd", "Te", "Te", "Te", "Te", "Te", "Ni", "Mo", "Ni", "Ni", "Ni", "Ni", "Ni", "Ni", "Mo", "Ni", "Ni", "Mo", "Ni", "Ni", "Ni", "Ni", "Ni", "Ni", "Ni", "Mo", "Ni", "Ni", "Ni", "Ni", "Mo", "Ni", "Ni", "Mo", "Ni", "Ni", "Ni", "Ni", "Ni", "Ni", "Ni", "Ni", "Mo", "Mo", "Mo", "Ni", "Ni", "Ni", "Ni", "Ni", "Ni", "Ni", "Ni", "Ni", "Ni", "Ni", "Ni", "Mo", "Mo", "Mo", "Ni", "Ni", "Ni", "Ni", "Ni", "Ni", "Ni", "Ni", "Ni", "Ni", "Ni", "Ni", "Mo", "Mo", "Mo", "Ni", "Ni", "Ni", "Ni", "Ni", "Ni"], "cartesian_positions_angstrom": [[3.989, 1.894, -15.286], [2.165, 3.721, -15.261], [0.309, 5.583, -15.276], [5.854, 9.322, -15.28], [3.365, 8.698, -15.269], [0.935, 8.07, -15.254], [5.244, 6.812, -15.236], [2.76, 6.181, -15.269], [8.357, 0.612, -15.234], [4.649, 4.36, -15.247], [7.696, 7.436, -15.245], [7.135, 4.964, -15.237], [6.485, 2.504, -15.251], [1.527, 1.279, -15.234], [8.956, 3.078, -15.224], [9.154, 7.012, -13.345], [4.821, 8.313, -13.314], [5.432, 1.481, -13.315], [7.315, 8.785, -13.278], [8.58, 4.535, -13.294], [3.66, 3.316, -13.267], [3.043, 0.876, -13.266], [6.078, 3.882, -13.258], [2.376, 7.634, -13.278], [4.193, 5.78, -13.228], [0.526, 0.211, -13.221], [6.673, 6.417, -13.186], [1.124, 2.702, -13.192], [7.954, 2.073, -13.189], [1.724, 5.224, -13.172], [2.39, 3.801, -11.217], [6.989, 0.756, -11.196], [6.935, 4.888, -11.135], [2.114, 9.272, -11.126], [4.775, 7.257, -11.036], [0.592, 6.308, -10.953], [4.668, 4.281, -9.192], [9.197, 0.388, -9.177], [-0.017, 7.031, -8.283], [4.594, 6.908, -8.248], [4.65, 1.796, -8.142], [9.274, 2.868, -8.113], [6.958, 2.323, -6.577], [6.922, 6.946, -6.542], [2.328, 2.318, -6.59], [2.256, 6.962, -6.529], [6.959, 4.639, -4.92], [6.959, 9.278, -4.92], [2.32, 4.639, -4.92], [2.32, 9.278, -4.92], [0.0, 0.0, -3.28], [0.0, 4.639, -3.28], [4.639, 0.0, -3.28], [4.639, 4.639, -3.28], [0.0, 2.32, -1.64], [0.0, 6.959, -1.64], [4.639, 2.32, -1.64], [4.639, 6.959, -1.64], [2.32, 6.959, 0.0], [2.32, 2.32, 0.0], [6.959, 6.959, 0.0], [6.959, 2.32, 0.0], [2.32, 9.278, 1.64], [2.32, 4.639, 1.64], [6.959, 9.278, 1.64], [6.959, 4.639, 1.64], [4.639, 4.639, 3.28], [4.639, 0.0, 3.28], [9.278, 4.639, 3.28], [9.278, 0.0, 3.28], [4.639, 6.959, 4.92], [4.639, 2.32, 4.92], [9.278, 6.959, 4.92], [9.278, 2.32, 4.92], [6.95, 2.276, 6.548], [6.964, 7.032, 6.538], [2.324, 2.353, 6.562], [2.312, 6.945, 6.56], [7.403, 4.653, 8.016], [6.56, 9.285, 8.209], [2.486, 9.275, 8.246], [2.224, 4.647, 8.375], [4.896, 4.88, 8.946], [9.119, 0.056, 9.022], [2.705, 8.924, 11.149], [1.733, 4.869, 11.267], [4.639, 6.61, 11.322], [0.159, 7.387, 11.346], [0.463, 2.04, 11.362], [5.125, 1.277, 11.658], [7.201, 4.292, 11.688], [0.069, 3.608, 13.41], [5.024, 4.829, 13.489], [1.331, 8.528, 13.477], [3.182, 6.676, 13.478], [8.762, 1.076, 13.516], [3.851, 9.196, 13.529], [5.716, 7.305, 13.542], [0.724, 6.025, 13.54], [2.005, 1.708, 13.576], [6.372, 0.449, 13.596], [2.601, 4.174, 13.586], [8.104, 7.94, 13.642], [4.369, 2.457, 13.628], [6.842, 2.844, 13.617], [7.55, 5.549, 13.7], [2.785, 8.104, 15.488], [4.653, 6.236, 15.525], [0.948, 0.663, 15.522], [1.524, 3.141, 15.537], [2.166, 5.644, 15.534], [0.297, 7.49, 15.541], [8.995, 4.988, 15.547], [7.753, 0.107, 15.586], [6.455, 4.392, 15.563], [8.344, 2.561, 15.556], [4.013, 3.784, 15.592], [5.858, 1.901, 15.601], [5.244, 8.72, 15.595], [7.106, 6.884, 15.622], [3.411, 1.296, 15.607], [6.063, 5.799, 17.59], [9.171, 8.882, 17.579], [2.966, 2.706, 17.589], [6.702, 8.293, 17.608], [0.512, 2.077, 17.57], [3.604, 5.192, 17.589], [2.366, 0.223, 17.592], [5.452, 3.332, 17.61], [8.564, 6.414, 17.607], [4.217, 7.642, 17.579], [7.321, 1.485, 17.605], [1.136, 4.555, 17.585], [4.855, 0.856, 17.627], [7.94, 3.959, 17.584], [1.76, 7.048, 17.579], [3.184, 6.589, 19.611], [6.281, 0.406, 19.622], [0.097, 3.489, 19.604], [3.809, 9.066, 19.614], [6.909, 2.893, 19.624], [0.726, 5.975, 19.615], [8.76, 1.022, 19.623], [2.574, 4.118, 19.621], [5.661, 7.211, 19.624], [1.327, 8.436, 19.623], [4.417, 2.258, 19.63], [7.514, 5.351, 19.624], [1.953, 1.643, 19.627], [5.052, 4.746, 19.642], [8.148, 7.832, 19.639], [0.291, 7.369, 21.658], [3.372, 1.194, 21.642], [6.49, 4.286, 21.66], [0.916, 0.571, 21.656], [4.018, 3.665, 21.648], [7.1, 6.766, 21.65], [5.874, 1.822, 21.636], [8.963, 4.902, 21.63], [2.77, 8.007, 21.639], [7.725, -0.039, 21.657], [1.539, 3.04, 21.663], [4.628, 6.143, 21.665], [8.36, 2.438, 21.669], [2.17, 5.534, 21.658], [5.256, 8.628, 21.654]]}, "structure_relaxed_in_r2scan": {"lattice_angstrom": [[9.278, 0.0, 0.0], [0.0, 9.278, 0.0], [0.81, -1.141, 38.939]], "species": ["Ni", "Mo", "Ni", "Ni", "Ni", "Ni", "Mo", "Ni", "Mo", "Ni", "Ni", "Ni", "Ni", "Ni", "Ni", "Ni", "Ni", "Mo", "Ni", "Mo", "Ni", "Ni", "Ni", "Mo", "Ni", "Ni", "Ni", "Ni", "Ni", "Ni", "Te", "Te", "Te", "Te", "Cd", "Cd", "Cd", "Cd", "Te", "Te", "Te", "Te", "Cd", "Cd", "Cd", "Cd", "Te", "Te", "Te", "Te", "Cd", "Cd", "Cd", "Cd", "Te", "Te", "Te", "Te", "Cd", "Cd", "Cd", "Cd", "Te", "Te", "Te", "Te", "Cd", "Cd", "Cd", "Cd", "Te", "Te", "Te", "Te", "Cd", "Cd", "Cd", "Cd", "Te", "Te", "Te", "Te", "Cd", "Cd", "Cd", "Cd", "Te", "Te", "Te", "Te", "Te", "Ni", "Mo", "Ni", "Ni", "Ni", "Ni", "Ni", "Ni", "Mo", "Ni", "Ni", "Mo", "Ni", "Ni", "Ni", "Ni", "Ni", "Ni", "Ni", "Mo", "Ni", "Ni", "Ni", "Ni", "Mo", "Ni", "Ni", "Mo", "Ni", "Ni", "Ni", "Ni", "Ni", "Ni", "Ni", "Ni", "Mo", "Mo", "Mo", "Ni", "Ni", "Ni", "Ni", "Ni", "Ni", "Ni", "Ni", "Ni", "Ni", "Ni", "Ni", "Mo", "Mo", "Mo", "Ni", "Ni", "Ni", "Ni", "Ni", "Ni", "Ni", "Ni", "Ni", "Ni", "Ni", "Ni", "Mo", "Mo", "Mo", "Ni", "Ni", "Ni", "Ni", "Ni", "Ni"], "cartesian_positions_angstrom": [[4.006, 1.901, -15.284], [2.171, 3.733, -15.278], [0.331, 5.584, -15.261], [5.862, 9.331, -15.272], [3.361, 8.701, -15.258], [0.928, 8.08, -15.254], [5.244, 6.818, -15.243], [2.776, 6.199, -15.27], [8.354, 0.63, -15.251], [4.649, 4.364, -15.261], [7.698, 7.446, -15.241], [7.141, 4.99, -15.24], [6.493, 2.499, -15.24], [1.529, 1.275, -15.238], [8.981, 3.1, -15.214], [9.153, 7.0, -13.338], [4.814, 8.299, -13.324], [5.429, 1.474, -13.308], [7.292, 8.81, -13.274], [8.561, 4.544, -13.292], [3.657, 3.326, -13.284], [3.039, 0.867, -13.252], [6.072, 3.906, -13.28], [2.35, 7.627, -13.279], [4.19, 5.797, -13.232], [0.51, 0.192, -13.23], [6.67, 6.405, -13.167], [1.12, 2.704, -13.204], [7.96, 2.054, -13.216], [1.735, 5.201, -13.174], [2.372, 3.746, -11.238], [7.042, 0.804, -11.198], [6.927, 4.851, -11.133], [2.088, 9.266, -11.142], [4.824, 7.234, -11.063], [0.6, 6.292, -10.979], [4.65, 4.275, -9.205], [9.177, 0.377, -9.157], [-0.028, 7.011, -8.284], [4.585, 6.91, -8.256], [4.648, 1.791, -8.142], [9.281, 2.865, -8.105], [6.956, 2.322, -6.588], [6.908, 6.947, -6.555], [2.327, 2.317, -6.595], [2.245, 6.965, -6.544], [6.959, 4.639, -4.92], [6.959, 9.278, -4.92], [2.32, 4.639, -4.92], [2.32, 9.278, -4.92], [0.0, 0.0, -3.28], [0.0, 4.639, -3.28], [4.639, 0.0, -3.28], [4.639, 4.639, -3.28], [0.0, 2.32, -1.64], [0.0, 6.959, -1.64], [4.639, 2.32, -1.64], [4.639, 6.959, -1.64], [2.32, 6.959, 0.0], [2.32, 2.32, 0.0], [6.959, 6.959, 0.0], [6.959, 2.32, 0.0], [2.32, 9.278, 1.64], [2.32, 4.639, 1.64], [6.959, 9.278, 1.64], [6.959, 4.639, 1.64], [4.639, 4.639, 3.28], [4.639, 0.0, 3.28], [9.278, 4.639, 3.28], [9.278, 0.0, 3.28], [4.639, 6.959, 4.92], [4.639, 2.32, 4.92], [9.278, 6.959, 4.92], [9.278, 2.32, 4.92], [6.949, 2.276, 6.558], [6.964, 7.019, 6.55], [2.323, 2.339, 6.564], [2.31, 6.935, 6.578], [7.392, 4.642, 8.035], [6.557, 9.281, 8.202], [2.494, 9.274, 8.239], [2.197, 4.624, 8.365], [4.869, 4.884, 8.925], [9.119, 0.044, 9.016], [2.716, 8.945, 11.168], [1.836, 4.893, 11.31], [4.656, 6.625, 11.302], [0.19, 7.387, 11.359], [0.449, 2.012, 11.385], [5.173, 1.315, 11.697], [7.28, 4.35, 11.735], [0.068, 3.591, 13.408], [5.008, 4.829, 13.474], [1.334, 8.508, 13.466], [3.184, 6.68, 13.482], [8.766, 1.078, 13.533], [3.869, 9.206, 13.521], [5.711, 7.307, 13.54], [0.724, 6.023, 13.542], [2.01, 1.699, 13.579], [6.385, 0.448, 13.61], [2.602, 4.165, 13.601], [8.095, 7.943, 13.64], [4.365, 2.454, 13.648], [6.827, 2.86, 13.607], [7.544, 5.543, 13.759], [2.79, 8.11, 15.497], [4.656, 6.224, 15.507], [0.951, 0.664, 15.513], [1.507, 3.135, 15.525], [2.182, 5.636, 15.553], [0.285, 7.486, 15.543], [9.011, 4.987, 15.564], [7.746, 0.094, 15.59], [6.453, 4.378, 15.584], [8.339, 2.564, 15.56], [4.011, 3.796, 15.594], [5.854, 1.911, 15.604], [5.244, 8.724, 15.596], [7.097, 6.901, 15.634], [3.408, 1.288, 15.612], [6.066, 5.807, 17.597], [9.169, 8.892, 17.581], [2.969, 2.713, 17.591], [6.696, 8.297, 17.622], [0.516, 2.07, 17.574], [3.608, 5.188, 17.604], [2.363, 0.226, 17.596], [5.446, 3.334, 17.622], [8.562, 6.424, 17.615], [4.207, 7.648, 17.568], [7.316, 1.494, 17.598], [1.138, 4.561, 17.584], [4.844, 0.85, 17.626], [7.94, 3.963, 17.579], [1.749, 7.045, 17.571], [3.188, 6.591, 19.614], [6.276, 0.413, 19.62], [0.097, 3.491, 19.604], [3.801, 9.06, 19.626], [6.911, 2.893, 19.636], [0.726, 5.971, 19.625], [8.751, 1.022, 19.624], [2.57, 4.114, 19.626], [5.656, 7.208, 19.625], [1.318, 8.438, 19.613], [4.415, 2.258, 19.627], [7.51, 5.353, 19.619], [1.941, 1.637, 19.63], [5.044, 4.739, 19.647], [8.134, 7.828, 19.64], [0.287, 7.366, 21.663], [3.373, 1.192, 21.645], [6.494, 4.29, 21.665], [0.909, 0.567, 21.665], [4.022, 3.658, 21.658], [7.094, 6.76, 21.663], [5.872, 1.817, 21.638], [8.962, 4.899, 21.626], [2.759, 8.002, 21.637], [7.708, -0.036, 21.649], [1.529, 3.049, 21.657], [4.621, 6.15, 21.658], [8.347, 2.428, 21.677], [2.158, 5.529, 21.66], [5.238, 8.617, 21.659]]}}, {"contact_face": "(110)", "contact_strains_percent": [6.0, -4.2], "area_angstrom2": 86.1, "formula": "Cd27Mo18Ni72Te33", "electron_barrier_eV": 0.43, "hole_barrier_eV": 0.82, "interface_energy_J_per_m2": 0.86, "rough_electron_barriers_at_the_semiconductors_upper_and_lower_faces_from_the_field_in_its_middle_eV": [0.33, 0.52], "k_mesh": [4, 4, 1], "largest_force_eV_per_angstrom": 0.056, "relaxation_settled": true, "thickest_mixed_layer_angstrom": 0.0, "contact_atoms": 90, "contact_atoms_over_3.6_angstrom_from_the_semiconductors": 54, "structure_from_the_learned_potential": {"lattice_angstrom": [[9.278, 0.0, 0.0], [0.0, 9.278, 0.0], [3.224, 3.644, 36.305]], "species": ["Ni", "Ni", "Ni", "Ni", "Ni", "Ni", "Ni", "Ni", "Ni", "Ni", "Ni", "Ni", "Mo", "Mo", "Mo", "Mo", "Mo", "Mo", "Ni", "Ni", "Ni", "Ni", "Ni", "Ni", "Ni", "Ni", "Ni", "Ni", "Ni", "Ni", "Te", "Te", "Te", "Te", "Te", "Cd", "Cd", "Cd", "Te", "Te", "Te", "Te", "Cd", "Cd", "Cd", "Cd", "Te", "Te", "Te", "Te", "Cd", "Cd", "Cd", "Cd", "Te", "Te", "Te", "Te", "Cd", "Cd", "Cd", "Cd", "Te", "Te", "Te", "Te", "Cd", "Cd", "Cd", "Cd", "Te", "Te", "Te", "Te", "Cd", "Cd", "Cd", "Cd", "Te", "Te", "Te", "Te", "Cd", "Cd", "Cd", "Cd", "Te", "Te", "Te", "Te", "Ni", "Ni", "Ni", "Ni", "Ni", "Ni", "Ni", "Ni", "Ni", "Ni", "Ni", "Ni", "Mo", "Mo", "Mo", "Mo", "Mo", "Mo", "Ni", "Ni", "Ni", "Ni", "Ni", "Ni", "Ni", "Ni", "Ni", "Ni", "Ni", "Ni", "Ni", "Ni", "Ni", "Ni", "Ni", "Ni", "Ni", "Ni", "Ni", "Ni", "Ni", "Ni", "Mo", "Mo", "Mo", "Mo", "Mo", "Mo", "Ni", "Ni", "Ni", "Ni", "Ni", "Ni", "Ni", "Ni", "Ni", "Ni", "Ni", "Ni"], "cartesian_positions_angstrom": [[1.224, 1.721, -15.858], [8.929, 4.843, -15.855], [7.39, 7.923, -15.846], [2.755, 7.917, -15.846], [5.84, 1.733, -15.84], [4.288, 4.832, -15.84], [8.141, 2.694, -15.035], [0.431, 8.857, -15.021], [3.519, 2.661, -15.012], [1.956, 5.791, -15.017], [6.596, 5.793, -15.004], [5.054, 8.854, -15.0], [1.196, 3.586, -14.319], [7.37, 0.508, -14.287], [8.922, 6.698, -14.282], [2.747, 0.48, -14.262], [4.271, 6.68, -14.262], [5.798, 3.587, -14.242], [0.34, 1.408, -13.454], [8.085, 4.522, -13.416], [3.465, 4.445, -13.417], [4.982, 1.427, -13.384], [6.538, 7.642, -13.369], [1.926, 7.601, -13.365], [2.587, 2.268, -12.628], [7.283, 2.351, -12.624], [5.748, 5.394, -12.611], [1.119, 5.386, -12.617], [8.87, 8.494, -12.585], [4.209, 8.466, -12.472], [0.261, 3.205, -11.636], [7.964, 6.289, -11.592], [3.432, 6.137, -11.556], [6.493, 0.218, -11.54], [1.908, 0.103, -11.462], [4.851, 3.18, -11.323], [4.377, 9.083, -9.353], [0.046, 9.241, -8.6], [4.546, 2.43, -8.453], [0.109, 6.632, -8.163], [9.188, 2.568, -8.129], [4.739, 6.659, -8.169], [6.822, 2.327, -6.567], [7.031, 6.959, -6.547], [2.28, 2.348, -6.556], [2.444, 6.948, -6.541], [6.959, 4.639, -4.92], [6.959, 9.278, -4.92], [2.32, 4.639, -4.92], [2.32, 9.278, -4.92], [0.0, 0.0, -3.28], [0.0, 4.639, -3.28], [4.639, 0.0, -3.28], [4.639, 4.639, -3.28], [0.0, 2.32, -1.64], [0.0, 6.959, -1.64], [4.639, 2.32, -1.64], [4.639, 6.959, -1.64], [2.32, 6.959, 0.0], [2.32, 2.32, 0.0], [6.959, 6.959, 0.0], [6.959, 2.32, 0.0], [2.32, 9.278, 1.64], [2.32, 4.639, 1.64], [6.959, 9.278, 1.64], [6.959, 4.639, 1.64], [4.639, 4.639, 3.28], [4.639, 0.0, 3.28], [9.278, 4.639, 3.28], [9.278, 0.0, 3.28], [4.639, 6.959, 4.92], [4.639, 2.32, 4.92], [9.278, 6.959, 4.92], [9.278, 2.32, 4.92], [6.979, 2.316, 6.552], [6.975, 6.95, 6.55], [2.307, 2.326, 6.553], [2.309, 6.954, 6.55], [1.956, 9.279, 8.147], [7.22, -0.008, 8.168], [6.829, 4.632, 8.272], [2.534, 4.643, 8.286], [4.586, 9.241, 8.565], [0.045, 4.804, 9.606], [6.882, 4.556, 11.2], [2.524, 4.58, 11.208], [8.431, 1.547, 11.365], [3.805, 1.554, 11.375], [5.524, 7.555, 11.397], [0.868, 7.575, 11.395], [0.037, 5.379, 12.363], [7.737, 8.544, 12.405], [1.453, 2.374, 12.411], [3.089, 8.546, 12.415], [6.098, 2.331, 12.432], [4.668, 5.454, 12.508], [8.407, 3.267, 13.208], [0.716, 0.143, 13.227], [3.787, 3.278, 13.223], [5.363, 0.117, 13.229], [2.302, 6.326, 13.239], [6.959, 6.317, 13.242], [1.442, 4.169, 14.053], [6.091, 4.152, 14.063], [9.195, 7.227, 14.081], [2.978, 1.075, 14.086], [7.627, 1.068, 14.093], [4.544, 7.249, 14.115], [8.403, 5.062, 14.812], [0.66, 1.976, 14.832], [5.297, 1.964, 14.833], [2.22, 8.171, 14.845], [6.872, 8.165, 14.843], [3.746, 5.068, 14.843], [9.156, 9.101, 15.66], [2.966, 2.922, 15.661], [6.079, 6.006, 15.661], [1.431, 6.014, 15.667], [7.613, 2.919, 15.662], [4.508, 9.113, 15.67], [8.371, 6.92, 16.441], [5.274, 3.833, 16.426], [6.811, 0.746, 16.443], [3.72, 6.928, 16.451], [0.632, 3.841, 16.427], [2.17, 0.747, 16.443], [1.394, 7.869, 17.264], [7.591, 4.773, 17.257], [9.127, 1.686, 17.253], [6.036, 7.867, 17.247], [2.946, 4.776, 17.261], [4.487, 1.688, 17.251], [8.334, 8.789, 18.059], [5.254, 5.69, 18.053], [6.795, 2.602, 18.058], [3.697, 8.792, 18.058], [0.613, 5.697, 18.068], [2.151, 2.604, 18.056], [7.551, 6.614, 18.867], [4.464, 3.52, 18.858], [6.0, 0.432, 18.862], [2.918, 6.618, 18.874], [9.099, 3.524, 18.868], [1.356, 0.434, 18.866], [0.566, 7.566, 19.701], [6.774, 4.456, 19.686], [8.313, 1.37, 19.681], [5.238, 7.555, 19.666], [2.137, 4.462, 19.683], [3.675, 1.376, 19.668]]}, "structure_relaxed_in_r2scan": {"lattice_angstrom": [[9.278, 0.0, 0.0], [0.0, 9.278, 0.0], [3.227, 3.648, 36.299]], "species": ["Ni", "Ni", "Ni", "Ni", "Ni", "Ni", "Ni", "Ni", "Ni", "Ni", "Ni", "Ni", "Mo", "Mo", "Mo", "Mo", "Mo", "Mo", "Ni", "Ni", "Ni", "Ni", "Ni", "Ni", "Ni", "Ni", "Ni", "Ni", "Ni", "Ni", "Te", "Te", "Te", "Te", "Te", "Cd", "Cd", "Cd", "Te", "Te", "Te", "Te", "Cd", "Cd", "Cd", "Cd", "Te", "Te", "Te", "Te", "Cd", "Cd", "Cd", "Cd", "Te", "Te", "Te", "Te", "Cd", "Cd", "Cd", "Cd", "Te", "Te", "Te", "Te", "Cd", "Cd", "Cd", "Cd", "Te", "Te", "Te", "Te", "Cd", "Cd", "Cd", "Cd", "Te", "Te", "Te", "Te", "Cd", "Cd", "Cd", "Cd", "Te", "Te", "Te", "Te", "Ni", "Ni", "Ni", "Ni", "Ni", "Ni", "Ni", "Ni", "Ni", "Ni", "Ni", "Ni", "Mo", "Mo", "Mo", "Mo", "Mo", "Mo", "Ni", "Ni", "Ni", "Ni", "Ni", "Ni", "Ni", "Ni", "Ni", "Ni", "Ni", "Ni", "Ni", "Ni", "Ni", "Ni", "Ni", "Ni", "Ni", "Ni", "Ni", "Ni", "Ni", "Ni", "Mo", "Mo", "Mo", "Mo", "Mo", "Mo", "Ni", "Ni", "Ni", "Ni", "Ni", "Ni", "Ni", "Ni", "Ni", "Ni", "Ni", "Ni"], "cartesian_positions_angstrom": [[1.222, 1.725, -15.849], [8.917, 4.848, -15.847], [7.393, 7.915, -15.84], [2.757, 7.919, -15.84], [5.834, 1.74, -15.828], [4.283, 4.833, -15.832], [8.122, 2.708, -15.018], [0.436, 8.859, -15.0], [3.497, 2.667, -14.993], [1.954, 5.798, -15.002], [6.593, 5.79, -14.985], [5.057, 8.861, -14.983], [1.177, 3.597, -14.353], [7.366, 0.501, -14.313], [8.923, 6.698, -14.302], [2.738, 0.485, -14.28], [4.272, 6.685, -14.291], [5.773, 3.581, -14.254], [0.314, 1.416, -13.459], [8.056, 4.528, -13.398], [3.445, 4.462, -13.415], [4.962, 1.426, -13.377], [6.519, 7.642, -13.36], [1.921, 7.595, -13.348], [2.594, 2.286, -12.614], [7.268, 2.364, -12.621], [5.739, 5.389, -12.599], [1.12, 5.389, -12.604], [8.882, 8.507, -12.562], [4.231, 8.469, -12.457], [0.258, 3.21, -11.68], [7.949, 6.31, -11.614], [3.432, 6.152, -11.581], [6.511, 0.229, -11.57], [1.934, 0.105, -11.483], [4.884, 3.178, -11.335], [4.379, 9.072, -9.367], [0.05, 9.227, -8.716], [4.562, 2.426, -8.445], [0.1, 6.615, -8.163], [9.205, 2.561, -8.143], [4.733, 6.647, -8.158], [6.846, 2.321, -6.587], [7.037, 6.965, -6.56], [2.278, 2.339, -6.575], [2.43, 6.954, -6.555], [6.959, 4.639, -4.92], [6.959, 9.278, -4.92], [2.32, 4.639, -4.92], [2.32, 9.278, -4.92], [0.0, 0.0, -3.28], [0.0, 4.639, -3.28], [4.639, 0.0, -3.28], [4.639, 4.639, -3.28], [0.0, 2.32, -1.64], [0.0, 6.959, -1.64], [4.639, 2.32, -1.64], [4.639, 6.959, -1.64], [2.32, 6.959, 0.0], [2.32, 2.32, 0.0], [6.959, 6.959, 0.0], [6.959, 2.32, 0.0], [2.32, 9.278, 1.64], [2.32, 4.639, 1.64], [6.959, 9.278, 1.64], [6.959, 4.639, 1.64], [4.639, 4.639, 3.28], [4.639, 0.0, 3.28], [9.278, 4.639, 3.28], [9.278, 0.0, 3.28], [4.639, 6.959, 4.92], [4.639, 2.32, 4.92], [9.278, 6.959, 4.92], [9.278, 2.32, 4.92], [6.976, 2.301, 6.565], [6.971, 6.953, 6.567], [2.307, 2.319, 6.571], [2.304, 6.975, 6.566], [1.95, 9.286, 8.165], [7.234, -0.011, 8.175], [6.849, 4.621, 8.275], [2.546, 4.651, 8.272], [4.592, 9.257, 8.595], [0.058, 4.716, 9.649], [6.87, 4.541, 11.226], [2.529, 4.575, 11.224], [8.43, 1.523, 11.401], [3.83, 1.544, 11.41], [5.505, 7.53, 11.439], [0.875, 7.538, 11.444], [0.04, 5.347, 12.353], [7.721, 8.537, 12.406], [1.454, 2.39, 12.395], [3.087, 8.548, 12.414], [6.104, 2.344, 12.436], [4.666, 5.432, 12.508], [8.425, 3.258, 13.202], [0.731, 0.142, 13.198], [3.805, 3.272, 13.221], [5.377, 0.121, 13.206], [2.313, 6.328, 13.24], [6.97, 6.315, 13.238], [1.456, 4.177, 14.074], [6.1, 4.158, 14.092], [9.178, 7.245, 14.113], [2.969, 1.082, 14.118], [7.623, 1.072, 14.125], [4.534, 7.259, 14.145], [8.42, 5.055, 14.794], [0.65, 1.983, 14.81], [5.289, 1.97, 14.824], [2.204, 8.177, 14.835], [6.853, 8.169, 14.831], [3.761, 5.068, 14.833], [9.152, 9.112, 15.66], [2.959, 2.935, 15.659], [6.074, 6.007, 15.656], [1.422, 6.014, 15.662], [7.612, 2.924, 15.664], [4.499, 9.124, 15.667], [8.373, 6.925, 16.438], [5.272, 3.833, 16.433], [6.809, 0.745, 16.445], [3.716, 6.934, 16.45], [0.638, 3.839, 16.431], [2.168, 0.754, 16.445], [1.389, 7.867, 17.264], [7.58, 4.774, 17.254], [9.116, 1.688, 17.257], [6.03, 7.864, 17.243], [2.935, 4.779, 17.266], [4.476, 1.69, 17.255], [8.334, 8.791, 18.062], [5.252, 5.694, 18.05], [6.792, 2.61, 18.056], [3.7, 8.797, 18.059], [0.609, 5.704, 18.068], [2.146, 2.612, 18.055], [7.558, 6.621, 18.861], [4.464, 3.531, 18.855], [6.005, 0.441, 18.851], [2.921, 6.63, 18.869], [9.103, 3.536, 18.871], [1.362, 0.442, 18.857], [0.56, 7.577, 19.697], [6.765, 4.465, 19.684], [8.309, 1.376, 19.677], [5.228, 7.568, 19.657], [2.132, 4.474, 19.686], [3.668, 1.384, 19.664]]}}], "notes_on_the_results": {"notes": ["in cells 1, 2, 3 and 4 the two interfaces together are rich in the semiconductor's anions, as the search could choose among a face's endings and add atoms; a real contact with fewer to draw on could have another barrier", "the chemical potentials given are in the middle of the range that the two crystals allow; the search could add or remove atoms at those, as if from a reservoir, and the interface energy includes what that gained; had the two crystals been their only source, with pure elements left over, the same cells would give about 1.3 J/m², or less if those elements reacted in turn", "the calculated gap is 0.2 to 0.4 eV narrower than the measured one"]}, "run_times": ["structure search with the learned potential PET-MAD, 4 runs (150 to 204 atoms): 828 to 1,948 s each on 16 vCPUs (AMD EPYC).", "r²SCAN relaxation in our DFT code, 3 runs (150 to 166 atoms): 270 to 345 s each on 16 vCPUs (AMD EPYC).", "r²SCAN single point in our DFT code (160 atoms): 800 s on 60 vCPUs (AMD EPYC).", "r²SCAN relaxation in our DFT code (204 atoms): 251 s on 60 vCPUs (AMD EPYC).", "r²SCAN single point in our DFT code, 3 runs (150 to 204 atoms): 228 to 266 s each on 60 vCPUs (AMD EPYC)."]}